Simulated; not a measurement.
{"formula": "C23H30O9", "space_group": "P1", "property": "electric field gradients and quadrupole couplings", "method": {"name": "r²SCAN+rVV10", "program": "dft", "known_error": "In our tests on 74 crystals, 83 quadrupole couplings of various elements lay typically 10% from the measured ones, and within 25% four times in five, though small ones can be far off."}, "notes": ["The gradients are for atoms at rest. Vzz is the tensor's principal value of largest size. A coupling is the size of eQVzz/h, for the isotope's tabulated quadrupole moment Q (Stone, IAEA, INDC(NDS)-0833, 2021). A site's number counts its element's sites in the structure's order.", "Our tests had no ²H. Where water or a CH₃, NH₃ or NH₄ group turns, a measured coupling is an average, and can be far smaller.", "The remaining notes are on the crystal's structure and ground state.", "In a crystal of molecules, the gap in r²SCAN+rVV10 was typically 35 to 45% narrower than by G₀W₀ in our tests."], "caution": "Some of these results are doubtful; see the notes after them.", "structure": {"cell": {"a": 8.073, "b": 8.246, "c": 9.524, "alpha": 68.88, "beta": 76, "gamma": 69.11}, "sites": [["C", "1a", 0, 0, 0], ["C", "1a", -0.0357, 0.8465, 0.7129], ["C", "1a", 0.0025, 0.3354, 0.1699], ["C", "1a", 0.124, 0.6295, 0.3057], ["C", "1a", 0.1614, 0.7598, 0.7056], ["C", "1a", 0.1994, 0.2695, 0.1235], ["C", "1a", 0.2411, 0.5919, 0.6939], ["C", "1a", 0.2495, 0.4762, 0.406], ["C", "1a", 0.4335, 0.502, 0.6712], ["C", "1a", 0.4962, 0.824, 0.9388], ["C", "1a", 0.4845, 0.4132, 0.547], ["C", "1a", 0.5116, 1.0127, 0.8728], ["C", "1a", 0.5059, 0.5613, 0.8848], ["C", "1a", 0.5181, 0.9383, 0.3994], ["C", "1a", 0.555, 0.4908, 0.7519], ["C", "1a", 0.6028, 0.0867, 0.3177], ["C", "1a", 0.6772, 0.3778, 0.478], ["C", "1a", 0.7271, 0.2899, 0.3517], ["C", "1a", 0.7509, 0.4039, 0.716], ["C", "1a", 0.809, 0.3695, 0.5642], ["C", "1a", 0.909, 0.5162, 0.0682], ["C", "1a", 0.9214, 0.2375, 0.2937], ["C", "1a", 0.9666, 0.1735, 0.8718], ["H", "1a", 0.0014, 0.1076, 0.3609], ["H", "1a", -0.0186, 0.6138, 0.0486], ["H", "1a", 0.0478, 1.0217, 0.0875], ["H", "1a", 0.1069, 0.8949, 0.9594], ["H", "1a", 0.0192, 0.5845, 0.2927], ["H", "1a", 0.0658, 0.741, 0.356], ["H", "1a", 0.1575, 0.5163, 0.6885], ["H", "1a", 0.2005, 0.6808, 0.1973], ["H", "1a", 0.2276, 0.2878, 0.0015], ["H", "1a", 0.2428, 0.8414, 0.7039], ["H", "1a", 0.2584, 0.1268, 0.184], ["H", "1a", 0.2683, 0.3487, 0.1458], ["H", "1a", 0.3662, 0.5757, 0.9326], ["H", "1a", 0.3786, 0.1044, 0.8465], ["H", "1a", 0.3798, 1.0037, 0.4395], ["H", "1a", 0.4501, 0.2855, 0.5893], ["H", "1a", 0.5506, 0.0505, 0.9556], ["H", "1a", 0.5187, 0.8666, 0.3231], ["H", "1a", 0.5896, 0.4725, 0.9741], ["H", "1a", 0.6041, 1.0272, 0.7681], ["H", "1a", 0.5828, 0.8434, 0.4981], ["H", "1a", 0.6486, 0.3849, 0.2604], ["H", "1a", 0.8265, 0.4877, 0.7223], ["H", "1a", 0.7709, 0.5736, 0.1122], ["H", "1a", 0.9141, 0.5045, -0.0439], ["H", "1a", 0.8803, 0.957, 0.0476], ["H", "1a", 0.8972, 0.7609, 0.6982], ["H", "1a", 0.9312, 0.978, 0.6248], ["H", "1a", 0.9051, 0.8743, 0.821], ["H", "1a", 0.9483, 0.2918, 0.5435], ["O", "1a", 0.0758, 0.255, 0.8076], ["O", "1a", 0.2414, 0.3218, 0.463], ["O", "1a", 0.3765, 0.5336, 0.4273], ["O", "1a", 0.4498, 0.7534, 0.0714], ["O", "1a", 0.5337, 0.7404, 0.8317], ["O", "1a", 0.6127, 0.1648, 0.1827], ["O", "1a", 0.6646, 0.1303, 0.4155], ["O", "1a", 0.7481, 0.5269, 0.4398], ["O", "1a", 0.8001, 0.2305, 0.8348]], "relaxed_in": "r²SCAN+rVV10", "starting_structure": "a measured one from the Crystallography Open Database"}, "values": {"sites": {"C1": {"Vzz_1e21_V_per_m2": 1.1, "asymmetry": 0.55}, "C2": {"Vzz_1e21_V_per_m2": 0.54, "asymmetry": 0.58}, "C3": {"Vzz_1e21_V_per_m2": 3.23, "asymmetry": 0.45}, "C4": {"Vzz_1e21_V_per_m2": 1.16, "asymmetry": 0.75}, "C5": {"Vzz_1e21_V_per_m2": 2.95, "asymmetry": 0.41}, "C6": {"Vzz_1e21_V_per_m2": 0.6, "asymmetry": 0.48}, "C7": {"Vzz_1e21_V_per_m2": 2.29, "asymmetry": 0.62}, "C8": {"Vzz_1e21_V_per_m2": -3.89, "asymmetry": 0.91}, "C9": {"Vzz_1e21_V_per_m2": 2.72, "asymmetry": 0.57}, "C10": {"Vzz_1e21_V_per_m2": -3.82, "asymmetry": 0.91}, "C11": {"Vzz_1e21_V_per_m2": 4.35, "asymmetry": 0.4}, "C12": {"Vzz_1e21_V_per_m2": 1.13, "asymmetry": 0.28}, "C13": {"Vzz_1e21_V_per_m2": 4.73, "asymmetry": 0.24}, "C14": {"Vzz_1e21_V_per_m2": 1.15, "asymmetry": 0.37}, "C15": {"Vzz_1e21_V_per_m2": 1.41, "asymmetry": 0.94}, "C16": {"Vzz_1e21_V_per_m2": -3.96, "asymmetry": 0.86}, "C17": {"Vzz_1e21_V_per_m2": 3.31, "asymmetry": 0.07}, "C18": {"Vzz_1e21_V_per_m2": 4.34, "asymmetry": 0.36}, "C19": {"Vzz_1e21_V_per_m2": 4.43, "asymmetry": 0.21}, "C20": {"Vzz_1e21_V_per_m2": 3.53, "asymmetry": 0.35}, "C21": {"Vzz_1e21_V_per_m2": -0.6, "asymmetry": 0.73}, "C22": {"Vzz_1e21_V_per_m2": -1.48, "asymmetry": 0.54}, "C23": {"Vzz_1e21_V_per_m2": -3.78, "asymmetry": 0.93}, "H1": {"Vzz_1e21_V_per_m2": 2.85, "asymmetry": 0.09, "isotope": "2H", "quadrupole_coupling_size_MHz": 0.197, "highest_NQR_line_MHz": 0.153}, "H2": {"Vzz_1e21_V_per_m2": 2.8, "asymmetry": 0.03, "isotope": "2H", "quadrupole_coupling_size_MHz": 0.193, "highest_NQR_line_MHz": 0.147}, "H3": {"Vzz_1e21_V_per_m2": 2.79, "asymmetry": 0.05, "isotope": "2H", "quadrupole_coupling_size_MHz": 0.193, "highest_NQR_line_MHz": 0.147}, "H4": {"Vzz_1e21_V_per_m2": 2.81, "asymmetry": 0.04, "isotope": "2H", "quadrupole_coupling_size_MHz": 0.194, "highest_NQR_line_MHz": 0.148}, "H5": {"Vzz_1e21_V_per_m2": 2.79, "asymmetry": 0.03, "isotope": "2H", "quadrupole_coupling_size_MHz": 0.193, "highest_NQR_line_MHz": 0.146}, "H6": {"Vzz_1e21_V_per_m2": 2.8, "asymmetry": 0.04, "isotope": "2H", "quadrupole_coupling_size_MHz": 0.194, "highest_NQR_line_MHz": 0.147}, "H7": {"Vzz_1e21_V_per_m2": 2.71, "asymmetry": 0.09, "isotope": "2H", "quadrupole_coupling_size_MHz": 0.187, "highest_NQR_line_MHz": 0.145}, "H8": {"Vzz_1e21_V_per_m2": 2.73, "asymmetry": 0.03, "isotope": "2H", "quadrupole_coupling_size_MHz": 0.189, "highest_NQR_line_MHz": 0.143}, "H9": {"Vzz_1e21_V_per_m2": 2.76, "asymmetry": 0.03, "isotope": "2H", "quadrupole_coupling_size_MHz": 0.191, "highest_NQR_line_MHz": 0.145}, "H10": {"Vzz_1e21_V_per_m2": 2.79, "asymmetry": 0.05, "isotope": "2H", "quadrupole_coupling_size_MHz": 0.192, "highest_NQR_line_MHz": 0.147}, "H11": {"Vzz_1e21_V_per_m2": 2.82, "asymmetry": 0.03, "isotope": "2H", "quadrupole_coupling_size_MHz": 0.195, "highest_NQR_line_MHz": 0.148}, "H12": {"Vzz_1e21_V_per_m2": 2.8, "asymmetry": 0.02, "isotope": "2H", "quadrupole_coupling_size_MHz": 0.193, "highest_NQR_line_MHz": 0.146}, "H13": {"Vzz_1e21_V_per_m2": 2.72, "asymmetry": 0.08, "isotope": "2H", "quadrupole_coupling_size_MHz": 0.188, "highest_NQR_line_MHz": 0.144}, "H14": {"Vzz_1e21_V_per_m2": 2.63, "asymmetry": 0.03, "isotope": "2H", "quadrupole_coupling_size_MHz": 0.182, "highest_NQR_line_MHz": 0.138}, "H15": {"Vzz_1e21_V_per_m2": 2.76, "asymmetry": 0.02, "isotope": "2H", "quadrupole_coupling_size_MHz": 0.191, "highest_NQR_line_MHz": 0.144}, "H16": {"Vzz_1e21_V_per_m2": 2.55, "asymmetry": 0.04, "isotope": "2H", "quadrupole_coupling_size_MHz": 0.176, "highest_NQR_line_MHz": 0.134}, "H17": {"Vzz_1e21_V_per_m2": 2.76, "asymmetry": 0.03, "isotope": "2H", "quadrupole_coupling_size_MHz": 0.191, "highest_NQR_line_MHz": 0.144}, "H18": {"Vzz_1e21_V_per_m2": 2.79, "asymmetry": 0.03, "isotope": "2H", "quadrupole_coupling_size_MHz": 0.193, "highest_NQR_line_MHz": 0.146}, "H19": {"Vzz_1e21_V_per_m2": 2.63, "asymmetry": 0.05, "isotope": "2H", "quadrupole_coupling_size_MHz": 0.181, "highest_NQR_line_MHz": 0.138}, "H20": {"Vzz_1e21_V_per_m2": 2.83, "asymmetry": 0.03, "isotope": "2H", "quadrupole_coupling_size_MHz": 0.196, "highest_NQR_line_MHz": 0.149}, "H21": {"Vzz_1e21_V_per_m2": 2.83, "asymmetry": 0.04, "isotope": "2H", "quadrupole_coupling_size_MHz": 0.196, "highest_NQR_line_MHz": 0.149}, "H22": {"Vzz_1e21_V_per_m2": 2.59, "asymmetry": 0.07, "isotope": "2H", "quadrupole_coupling_size_MHz": 0.179, "highest_NQR_line_MHz": 0.138}, "H23": {"Vzz_1e21_V_per_m2": 2.59, "asymmetry": 0.05, "isotope": "2H", "quadrupole_coupling_size_MHz": 0.179, "highest_NQR_line_MHz": 0.137}, "H24": {"Vzz_1e21_V_per_m2": 2.79, "asymmetry": 0.04, "isotope": "2H", "quadrupole_coupling_size_MHz": 0.193, "highest_NQR_line_MHz": 0.147}, "H25": {"Vzz_1e21_V_per_m2": 2.77, "asymmetry": 0.02, "isotope": "2H", "quadrupole_coupling_size_MHz": 0.192, "highest_NQR_line_MHz": 0.145}, "H26": {"Vzz_1e21_V_per_m2": 2.82, "asymmetry": 0.03, "isotope": "2H", "quadrupole_coupling_size_MHz": 0.195, "highest_NQR_line_MHz": 0.148}, "H27": {"Vzz_1e21_V_per_m2": 2.81, "asymmetry": 0.03, "isotope": "2H", "quadrupole_coupling_size_MHz": 0.194, "highest_NQR_line_MHz": 0.147}, "H28": {"Vzz_1e21_V_per_m2": 2.8, "asymmetry": 0.03, "isotope": "2H", "quadrupole_coupling_size_MHz": 0.193, "highest_NQR_line_MHz": 0.146}, "H29": {"Vzz_1e21_V_per_m2": 2.8, "asymmetry": 0.03, "isotope": "2H", "quadrupole_coupling_size_MHz": 0.194, "highest_NQR_line_MHz": 0.147}, "H30": {"Vzz_1e21_V_per_m2": 2.64, "asymmetry": 0.07, "isotope": "2H", "quadrupole_coupling_size_MHz": 0.183, "highest_NQR_line_MHz": 0.14}, "O1": {"Vzz_1e21_V_per_m2": -14.4, "asymmetry": 0.01, "Vzz_axis": "at 89° to its shortest bond (to C)", "isotope": "17O", "quadrupole_coupling_size_MHz": 8.89, "highest_NQR_line_MHz": 2.67}, "O2": {"Vzz_1e21_V_per_m2": -14.8, "asymmetry": 0.05, "Vzz_axis": "at 88° to its shortest bond (to C)", "isotope": "17O", "quadrupole_coupling_size_MHz": 9.17, "highest_NQR_line_MHz": 2.75}, "O3": {"Vzz_1e21_V_per_m2": 16.0, "asymmetry": 0.47, "Vzz_axis": "at 34° to its shortest bond (to C)", "isotope": "17O", "quadrupole_coupling_size_MHz": 9.92, "highest_NQR_line_MHz": 2.86}, "O4": {"Vzz_1e21_V_per_m2": -14.9, "asymmetry": 0.03, "Vzz_axis": "at 89° to its shortest bond (to C)", "isotope": "17O", "quadrupole_coupling_size_MHz": 9.21, "highest_NQR_line_MHz": 2.76}, "O5": {"Vzz_1e21_V_per_m2": 15.3, "asymmetry": 0.39, "Vzz_axis": "at 35° to its shortest bond (to C)", "isotope": "17O", "quadrupole_coupling_size_MHz": 9.45, "highest_NQR_line_MHz": 2.75}, "O6": {"Vzz_1e21_V_per_m2": -14.8, "asymmetry": 0.04, "Vzz_axis": "at 89° to its shortest bond (to C)", "isotope": "17O", "quadrupole_coupling_size_MHz": 9.18, "highest_NQR_line_MHz": 2.75}, "O7": {"Vzz_1e21_V_per_m2": 15.7, "asymmetry": 0.46, "Vzz_axis": "at 35° to its shortest bond (to C)", "isotope": "17O", "quadrupole_coupling_size_MHz": 9.73, "highest_NQR_line_MHz": 2.81}, "O8": {"Vzz_1e21_V_per_m2": -21.0, "asymmetry": 0.26, "Vzz_axis": "at 90° to its shortest bond (to C)", "isotope": "17O", "quadrupole_coupling_size_MHz": 13.0, "highest_NQR_line_MHz": 3.85}, "O9": {"Vzz_1e21_V_per_m2": 15.6, "asymmetry": 0.35, "Vzz_axis": "at 34° to its shortest bond (to C)", "isotope": "17O", "quadrupole_coupling_size_MHz": 9.64, "highest_NQR_line_MHz": 2.83}}}, "ground_state": {"method": "r²SCAN+rVV10", "program": "dft", "energy_above_hull_meV_per_atom": 208, "magnetic_order": "none"}, "notes_on_the_results": {"notes": ["By Löwdin's projections, O3's p orbital along the axis of Vzz holds 1.26 electrons, and the two across it 1.71 each on average; O7's p orbital along the axis of Vzz holds 1.27 electrons, and the two across it 1.71 each on average; O8's p orbital along the axis of Vzz holds 1.88 electrons, and the two across it 1.38 each on average. These counts move charge from anions to cations, so they compare only between sites with like neighbours, and to about 0.03 electron. In our tests such counts followed large changes of a gradient, but not always those of about 10%.", "Where the asymmetry is near 1, Vzz's sign and axis say little.", "The remaining notes are on the crystal's structure and ground state.", "The crystal's relaxation moved far from the starting structure.", "Its volume ends 12% smaller and its cell's c ends 7% shorter than in the measured structure from which it began. The calculation leaves out thermal and zero-point expansion."]}, "run_times": {"this_property": ["r²SCAN+rVV10 single point with electric field gradients (62 atoms, 80 k-points): 40 s on 16 vCPUs (AMD EPYC).", "r²SCAN+rVV10 single point (62 atoms, 80 k-points): 71 s on 16 vCPUs (AMD EPYC).", "Together these used 30 vCPU-minutes."]}}